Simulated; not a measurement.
{"formula": "SnB2O3F2", "space_group": "P31m", "property": "relaxed structure and formation energy", "method": {"name": "r²SCAN+rVV10", "program": "our DFT code", "known_error": "On layered crystals in our tests, it missed measured formation enthalpies by 0.08 eV per atom and volumes by 1.9% on average. Its competing phases and elements may have used any of our builds. Put on one zero, their energies agreed within 0.13 meV per atom in nine of ten, but about one magnetic run in fifty ended in another state."}, "notes": ["A learned potential took the relaxation's first steps, and DFT finished it. No distortion of lower symmetry was looked for, except any that an order of spins or orbitals brings, so the crystal may be unstable against one.", "The values with spin–orbit coupling rest on a further run, with no atom moved. All the others leave it out.", "The hull is built from a list of measured and predicted phases of these elements, in the same method. Most of those were relaxed by a learned potential and then loosely by DFT, which in a few left the potential's cell as it was.", "Our list of phases has no other structure of this formula, so none was compared.", "The gap in r²SCAN+rVV10 is typically 20 to 30% too narrow, by our tests."], "structure": {"cell": {"a": 4.497, "c": 4.67}, "sites": [["Sn", "1a", 0, 0, 0], ["B", "2b", "1/3", "2/3", 0.4104], ["O", "3c", 0.3924, 0, 0.3059], ["F", "2b", "1/3", "2/3", 0.7148]], "relaxed_in": "r²SCAN+rVV10", "before_relaxation": {"source": "a calculated one from the Open Quantum Materials Database", "space_group": "P31m", "cell": {"a": 4.481, "c": 4.639}, "sites": [["Sn", "1a", 0, 0, 0], ["B", "2b", "1/3", "2/3", 0.427], ["O", "3c", 0.3903, 0, 0.3247], ["F", "2b", "1/3", "2/3", 0.74]]}}, "values": {"formation_energy_eV_per_atom": -2.567, "energy_above_hull_meV_per_atom": 0, "cohesive_energy_eV_per_atom": 5.87, "band_gap_eV": 4.99, "gap_is_direct": false, "least_direct_gap_eV": 5.2, "density_g_per_cm3": 4.6, "volume_Å3_per_atom": 10.22, "magnetic_order": "none", "formation_energy_with_spin_orbit_eV_per_atom": -2.563, "band_gap_with_spin_orbit_eV": 4.94, "least_direct_gap_with_spin_orbit_eV": 5.14, "dimensions_of_bonding": 2, "is_polar": true, "nearest_neighbours_Å": {"B–F": 1.42, "B–O": 1.47, "Sn–O": 2.27}, "neighbours": {"Sn": "3 O at 2.27 Å [SnO₃ trigonal pyramid]", "B": "1 F at 1.42 Å and 3 O at 1.47 Å", "O": "2 B at 1.47 Å (124° apart) and 1 Sn at 2.27 Å", "F": "1 B at 1.42 Å"}, "lowest_mixture_of_other_formulas": [{"formula": "SnB4O7", "space_group": "Pmn2_1", "share_of_atoms": 0.5, "formation_energy_eV_per_atom": -2.425, "structure_is_from": "the Materials Project"}, {"formula": "Sn3(BF4)F5", "space_group": "P2_1/c", "share_of_atoms": 0.309, "formation_energy_eV_per_atom": -2.669, "structure_is_from": "the Materials Project"}, {"formula": "SnB5O7F3", "space_group": "Cmc2_1", "share_of_atoms": 0.191, "formation_energy_eV_per_atom": -2.608, "structure_is_by_analogy": true}], "energy_above_that_mixture_meV_per_atom": -32}, "measured": ["Measured: band gap 5.1 eV (powder, UV-vis reflectance)."], "repeats": [{"of": "relaxation and ground state", "report": ["VASP relaxed SnB₂O₃F₂ again in r²SCAN+rVV10, from our DFT code's structure but with its own starting spins, with VASP's own PAW files and energies of the elements. Our DFT code's values are in brackets.", "It has space group P31m, with a = 4.498 Å (4.497 Å), c = 4.667 Å (4.670 Å), and no atom shifted by more than 0.010 Å within the cell.", "Formation energy: −2.559 eV per atom (−2.567).", "Volume: 10.22 Å³ per atom (10.22).", "Gap: 5.00 eV (4.99)."], "run_times": {"this_calculation": ["The learned potential PET-OMat, finite-difference Hessian to precondition DFT's relaxation, 2 runs (8 atoms): 9 to 10 s each on 4 vCPUs (AMD EPYC)."]}}], "notes_on_the_results": {"notes": ["Through its 3 O, Sn shares corners with 6 B. Through its 3 O and 1 F, B shares corners with 3 Sn and 3 B (B–O–B 124°).", "The strongest bonds, judged by their lengths, form layers, and the shortest contact between those is Sn–F at 2.92 Å. The longer bonds between the layers would make it count as three-dimensional if all were about 0.1 Å shorter, so calling it layered says little about how firmly the layers hold.", "The formation energy is relative to grey Sn, α-rhombohedral B, O₂ molecules and F₂ molecules.", "The relaxed crystal is itself among the listed phases, one from OQMD.", "No moments survive from a start with parallel spins.", "The band gap is indirect, from a point near k = (0.67, −0.33, 0.15) to M. The least direct gap lies at M. Here k is in the reciprocal axes of the conventional cell."]}, "run_times": {"relaxation_and_ground_state": ["Our DFT code, r²SCAN+rVV10 single point, 2 runs (8 atoms): 5 s (81 k-points) and 6 s (5×5×5 k-mesh, spin-polarised) on 4 vCPUs (AMD EPYC).", "Our DFT code, r²SCAN+rVV10 relaxation (8 atoms, 5×5×5 k-mesh, 9 steps): 11 s on 4 vCPUs (AMD EPYC).", "Our DFT code, r²SCAN+rVV10 relaxation (8 atoms, 648 k-points, 2 steps): 6 s on 16 vCPUs (AMD EPYC).", "Our DFT code, r²SCAN+rVV10 single point with band energies, 2 runs (8 atoms, 5×5×5 k-mesh): 8 s (bands at 24 k-points) and 11 s (bands at 108 k-points) on 4 vCPUs (AMD EPYC).", "Our DFT code, r²SCAN+rVV10+SOC single point with band energies (8 atoms, 81 k-points, bands at 11 k-points): 8 s on 4 vCPUs (AMD EPYC).", "Together these used 4.9 vCPU-minutes."]}}